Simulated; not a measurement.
{"formula": "Ba2CaMg9", "space_group": "R-3m", "property": "plasma frequency and Fermi velocity", "method": {"name": "r²SCAN", "program": "The DFT code and BoltzTraP2 26.3.1", "known_error": "In our tests on 28 metals, its plasma frequencies missed the measured ones by 13% in the median and were mostly too high, most of all in the magnets Fe and FeSn, at 1.7 and 2.6 times the measured."}, "notes": ["BoltzTraP2 interpolated the bands from 3818 irreducible k-points. The sums over the Fermi surface are at 300 K, without spin–orbit coupling. The plasma frequency is Drude's, unscreened. All electrons are taken to have one mean free path λ, which isn't calculated. Correlations that make electrons heavier are left out."], "values": {"plasma_frequency_eV": 3.6, "rms_fermi_velocity_1e5_m_per_s": 4.43, "resistivity_times_mean_free_path_1e-16_ohm_m2": 18.2, "lowest_plasma_frequency_eV": 3.35, "highest_plasma_frequency_eV": 3.72, "resistivity_times_mean_free_path_along_best_axis_1e-16_ohm_m2": 17.7, "resistivity_times_mean_free_path_along_worst_axis_1e-16_ohm_m2": 19.3}, "structure": {"cell": {"a": 6.379, "c": 30.985}, "sites": [["Ba", "6c", 0, 0, 0.1429], ["Ca", "3a", 0, 0, 0], ["Mg", "3b", 0, 0, 0.5], ["Mg", "6c", 0, 0, 0.3337], ["Mg", "18h", 0.1668, 0.8332, 0.2538]], "relaxed_in": "r²SCAN", "starting_structure": "a calculated one from the Alexandria database"}, "ground_state": {"method": "r²SCAN", "program": "dft", "energy_above_hull_meV_per_atom": 57, "magnetic_order": "none"}, "notes_on_the_results": {"notes": ["The plasma frequency is 3.72 eV in the ab plane and 3.35 along c, with a root mean square of 3.60. On their own k-mesh, these sums have 0.77 states per eV and atom at the Fermi level.", "The resistivity times λ is 17.7 × 10⁻¹⁶ Ω m² in the ab plane and 19.3 along c, with a harmonic mean of 18.2."]}, "run_times": {"this_property": ["r²SCAN single point with band energies (12 atoms, 108 k-points, bands at 32 k-points): 16 s on 4 vCPUs (AMD EPYC).", "r²SCAN single point with band energies, 11 runs (12 atoms, 108 k-points): from 8 s (bands at 169 k-points) to 54 s (bands at 1,909 k-points) on 16 vCPUs (AMD EPYC), summing to 4.2 min.", "BoltzTraP2, band interpolation and Boltzmann transport, 5 runs (12 atoms): from 3 s (8 bands, 32 irreducible k-points) to 10 s (8 bands, 1,248 irreducible k-points) on 4 vCPUs (AMD EPYC), summing to 27 s.", "BoltzTraP2, band interpolation and Boltzmann transport (12 atoms, 9 bands, 3,818 irreducible k-points): 53 s on 32 vCPUs (AMD EPYC).", "Together these used 98 vCPU-minutes."]}}